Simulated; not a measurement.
{"formula": "Ba2Nd2Co4O11", "space_group": "Pmmm", "property": "magnetic ground state among collinear orders", "method": {"name": "r²SCAN", "program": "our DFT code", "known_error": "On insulators without a U in our tests, it told rightly whether a magnet has a net moment or is an antiferromagnet in 124 of 135, missed measured ordered moments by 0.4 μB on average, and gave an order to 9 of 22 that really have none. Its competing phases and elements may have used any of our builds. Put on one zero, their energies agreed within 0.13 meV per atom in nine of ten, but about one magnetic run in fifty ended in another state."}, "notes": ["The moments are spins alone, and a site's is that within a sphere whose radius is about 0.4 of its atom's shortest bond.", "A label such as Co1 counts that element's sites, in the structure's order.", "Nd is calculated as trivalent, with its 4f electrons held in the core, so their moment and levels are left out. Its PAW file is pslibrary's, regenerated with an added f projector that was set by agreement with VASP."], "caution": "Some of these results are doubtful; see the notes after them.", "values": {"magnetic_order_without_4f_moments": "antiferromagnetic", "kind_of_order_is_decided_in_this_method": true, "net_moment_without_4f_moments_μB_per_formula_unit": 0.0, "site_moments_without_4f_moments_μB": {"Co1": [2.7, -2.7], "Co2": [2.62, -2.62], "O6": [0.13, -0.13]}, "list_of_orders": [{"order": "spins opposed in all of the Co2–Co2 pairs at 3.65 Å, none of the Co1–Co1 pairs at 3.77 Å, none at 3.80 Å and none at 3.89 Å", "energy_meV_per_magnetic_atom": -56}, {"order": "the ground state's order (spins opposed in all of the Co2–Co2 pairs at 3.65 Å, all of the Co1–Co1 pairs at 3.77 Å, all at 3.80 Å and all at 3.89 Å)", "energy_meV_per_magnetic_atom": -53}, {"order": "spins opposed in none of the Co2–Co2 pairs at 3.65 Å, none of the Co1–Co1 pairs at 3.77 Å, all at 3.80 Å and none at 3.89 Å", "energy_meV_per_magnetic_atom": -44}, {"order": "parallel spins", "energy_meV_per_magnetic_atom": 0}]}, "structure": {"cell": {"a": 4.023, "b": 7.581, "c": 7.753}, "sites": [["Ba", "2q", 0, 0, 0.2547], ["Nd", "2r", 0, 0.5, 0.2344], ["Co", "2o", 0.5, 0.2507, 0], ["Co", "2p", 0.5, 0.2533, 0.5], ["O", "1b", 0.5, 0, 0], ["O", "1d", 0.5, 0, 0.5], ["O", "1f", 0.5, 0.5, 0], ["O", "2m", 0, 0.2676, 0], ["O", "2n", 0, 0.3008, 0.5], ["O", "4v", 0.5, 0.2945, 0.2664]], "relaxed_in": "r²SCAN", "starting_structure": "a measured one from the Crystallography Open Database"}, "ground_state": {"method": "r²SCAN", "program": "our DFT code", "energy_above_hull_meV_per_atom": 26}, "notes_on_the_results": {"notes": ["By their coarse meshes of k-points, the list's energies can be several meV off.", "Spins are opposed in all of the Co2–Co2 pairs at 3.74 Å and in all of the Co1–Co1 pairs at 3.78 Å. The pairs that O bridges at over 140° are Co–O–Co at 3.78 to 4.02 Å (160 to 180°), all opposed.", "This is the lowest state found from 35 collinear starts. The list's distances and energies, per Co, are from rougher runs with fewer k-points, on the structure relaxed from parallel spins. With the two compared states relaxed and with the full k-points, this state lies 101 meV per Co below parallel spins. The order that is lowest in the list has no final run to set against this one, so the pattern of the opposed spins is in doubt. The list leaves out further states, from −38 up.", "Without a U, the gap in r²SCAN of a compound with moments on an open d shell can be several times too narrow."]}}